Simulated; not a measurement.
{"formula": "Ba4Sr2La2Co4O15", "space_group": "Cc", "property": "effective masses", "method": {"name": "r²SCAN+U without spin–orbit coupling or phonons, as the bare bands' conductivity masses, averaged over each edge's carriers at 300 K", "program": "The DFT code and BoltzTraP2 26.3.1"}, "notes": ["A carrier's mass is the harmonic mean over directions.", "The distance to the next band is the least at one k-point, among the states within 0.1 eV of the edge.", "A density-of-states mass is that of one band with both spins which would hold as many carriers.", "The moments are held in their order, which a real crystal may have lost at 300 K. Another order, even of nearly the same energy, can halve or double a heavy mass.", "Values are capped at 50 mₑ. A heavier mass is only rough, and the interpolation's noise can make it far too light.", "These masses can depend strongly on the U, and with the same U two codes differed by a quarter in one of our tests. Real carriers in such a crystal may hop as small polarons, which are left out.", "Coordinates of k are in the reciprocal axes of the conventional cell.", "The remaining notes are on the crystal's structure and ground state.", "In our tests on oxides, the gap in r²SCAN with a U missed measured ones by 0.5 eV on average, and was about as often too wide as too narrow.", "r²SCAN+U can choose the wrong magnetic order, or give one to a crystal that really has none."], "caution": "Some of these results are doubtful; see the notes after them.", "values": {"electron_mass_mₑ": 45, "electron_masses_by_direction_mₑ": {"along b": 33, "along [101]": 42, "at 30° from c": "over 50"}, "electron_density_of_states_mass_mₑ": 8.2, "effective_density_of_conduction_states_at_300_K_per_cm3": 5.9e+20, "conduction_bottom_at": "zone-boundary point k = (0, 1, 0)", "distance_to_the_next_conduction_band_of_its_spin_eV": 0.0, "distance_to_the_conduction_bottom_of_the_other_spin_eV": 0.07, "hole_mass_mₑ": 20, "hole_masses_by_direction_mₑ": {"at 9° from [10−1]": 14, "along b": 22, "at 22° from the normal to the ab plane": 29}, "hole_density_of_states_mass_mₑ": 9.2, "effective_density_of_valence_states_at_300_K_per_cm3": 7e+20, "valence_top_at": "Γ", "distance_to_the_next_valence_band_of_its_spin_eV": 0.0, "distance_to_the_valence_top_of_the_other_spin_eV": 0.05}, "structure": {"cell": {"a": 11.759, "b": 20.422, "c": 6.896, "beta": 90.67}, "sites": [["Ba", "4a", 0, 0.0859, 0], ["Ba", "4a", 0.0182, 0.4128, 0.4916], ["Ba", "4a", 0.2629, 0.1745, 0.4997], ["Ba", "4a", 0.2626, 0.3331, 0.1824], ["Sr", "4a", 0.2603, -0.0001, 0.6765], ["Sr", "4a", 0.4747, 0.2616, 0.8384], ["La", "4a", 0.0457, 0.2619, 0.8391], ["La", "4a", 0.2599, 0.4769, 0.8329], ["Co", "4a", 0.0203, 0.4124, 0.0002], ["Co", "4a", 0.2607, 0.1739, 0.0061], ["Co", "4a", 0.262, 0.3326, 0.6434], ["Co", "4a", 0.5001, 0.411, 0.0028], ["O", "4a", 0.0349, 0.1623, 0.6427], ["O", "4a", 0.1182, 0.0418, 0.4122], ["O", "4a", 0.1205, 0.4705, 0.1314], ["O", "4a", 0.1327, 0.3773, 0.83], ["O", "4a", 0.1328, 0.1949, 0.1389], ["O", "4a", 0.1423, 0.2934, 0.5098], ["O", "4a", 0.2593, 0.2479, 0.8343], ["O", "4a", 0.2637, 0.4163, 0.4962], ["O", "4a", 0.2715, 0.0911, 0.9128], ["O", "4a", 0.3831, 0.376, 0.8318], ["O", "4a", 0.3865, 0.2927, 0.4949], ["O", "4a", 0.3958, 0.1944, 0.1467], ["O", "4a", 0.3952, 0.0436, 0.4198], ["O", "4a", 0.3987, 0.4678, 0.1346], ["O", "4a", 0.4937, 0.1634, 0.6325]], "relaxed_in": "r²SCAN+U (U = 2.3 eV on Co)", "starting_structure": "a calculated one from the Materials Project"}, "ground_state": {"method": "r²SCAN+U", "program": "dft", "energy_above_hull_meV_per_atom": 0, "magnetic_order": "ferrimagnetic", "kind_of_order_is_decided_in_this_method": false}, "notes_on_the_results": {"notes": ["Electrons, whose edge lies at the zone-boundary point k = (0, 1, 0): 32.9 mₑ along b, 41.6 along [101] and 78 at 30° from c, with a harmonic mean of 44.6. Their density-of-states mass, that of one band with both spins which would hold as many carriers as all their valleys do, is 8.18 mₑ. At the edge's own wavevector, the next band of its spin lies 0.08 eV higher. Among the states within 0.1 eV of the edge, that vertical distance falls to zero. The other spin's edge lies about 0.07 eV higher.", "The gap of these bands, 1.80 eV, is well under HSE06's, 3.09, but HSE06 can overstate the gaps of such compounds, so either may be the nearer.", "The remaining notes are on the crystal's structure and ground state.", "The magnetic order is undecided, since the lowest states are too close to rank with confidence."], "on_the_method": {"known_error": "We have no test on magnets or on bands as narrow as its electrons' and holes', whose masses depend strongly on the functional and the U, and whose real carriers often hop as small polarons."}}, "run_times": {"this_property": ["r²SCAN+U single point with band energies, 7 runs (54 atoms, 48 k-points, spin-polarised): from 3.6 min (bands at 24 k-points) to 10 min (bands at 160 k-points) on 16 vCPUs (Intel Xeon), summing to 56 min.", "BoltzTraP2, band interpolation and Boltzmann transport (54 atoms, 32 bands, 169 irreducible k-points): 5 s on 4 vCPUs (Intel Xeon).", "Together these used 15 vCPU-hours."]}}